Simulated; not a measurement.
{"material": "amorphous SiO₂/largely crystalline HfO₂ with an oxide layer of 75% Mg and 25% Y", "family": "dipole layers between amorphous silica and largely crystalline hafnia", "design": {"dopant": "Mg", "codopant": "Y", "share": 25}, "added_cations_1e14_per_cm2": {"Mg": 5.44, "Y": 1.81}, "method": "Learned potentials made this structure. NEP89 quenched the two films, and PET-MAD relaxed them, and then, with every mass set to 25 u, melted the middle of the stack at 5000 K, held it at 3200 K for 4.5 ps, cooled it to 1400 K in 9 ps and then to 100 K, and relaxed it. r²SCAN at 500 eV (PAW, Γ point, dipole correction) then relaxed it for up to 12 steps, towards 0.12 eV/Å. Atoms tagged 0 stayed where the potentials put them, and those tagged 2 moved as one body. The undoped stacks' and crystalline oxides' values were calculated beforehand in the DFT code, with the same PAW files. A threshold shift is the vacuum step of a blank, which is the same stack with a layer of HfO₂, less this stack's.", "check_against_measurements": "This method missed its check: for six elements, differences between mean shifts were 0.32 V off, where 0.25 was allowed and predicting no change gives 0.44. That supports a large change's direction, and not its size. The other quantities are unchecked. Measured with Y alone, in other stacks: −0.14 V for 0.1 nm of its oxide, and −0.22 V for 0.7 nm (Zheng et al., IEEE Transactions on Electron Devices, 2022).", "limits": "There is no silicon channel, gate metal or fixed charge, and the layer was put at the interface by hand. The potentials have no explicit long-range electrostatics. PET-MAD's energies favour large dipoles more than r²SCAN's do, so it probably exaggerates differences between layers. The slab's free faces can set its gap. The melt's height is fixed by an assumed volume for each oxide, which the added thickness mostly repeats.", "note": "This is one small glass. Its step scatters from glass to glass by 0.6 to 1.2 V, depending on the layer, so only the mean of many is a prediction. A state's shares are as the DFT code divides it among the atoms, and another division would give other shares.", "zero_of_the_shifts": "The blank only adds HfO₂ to HfO₂, which should shift nothing, yet its vacuum step lies 0.26 ± 0.05 V from that of the stack with no layer, for an unknown cause. So the zero of these shifts is unsure by about that much, and those from the blank were mostly more negative than the measured ones.", "threshold_shift_of_all_cells_V": {"mean": -0.3, "standard_error": 0.068, "cells": 128, "mean_from_the_stack_with_no_layer": -0.035}, "r2SCAN": {"vacuum_step_hafnia_less_silica_eV": -1.111, "slab_gap_eV": 4.523, "highest_filled_state_shares": {"O": 0.95, "Si": 0.0, "Hf": 0.05, "Mg": 0.0, "Y": 0.0}, "lowest_empty_state_shares": {"O": 0.4, "Si": 0.0, "Hf": 0.6, "Mg": 0.0, "Y": 0.0}, "threshold_shift_V": 0.564, "largest_force_left_eV_per_angstrom": 0.075, "dopants": {"Mg": {"effective_coordination_number": 3.85, "oxygen_bond_angstrom": 1.984, "share_of_its_oxygens_on_Si": 0.39, "share_of_its_oxygens_on_Hf": 0.61}, "Y": {"effective_coordination_number": 4.44, "oxygen_bond_angstrom": 2.247, "share_of_its_oxygens_on_Si": 0.4, "share_of_its_oxygens_on_Hf": 0.6}}, "Si_O_Si_bridges": 43, "oxygens_on_one_Si": 10, "O_O_bonds": 0}, "structure_from_the_learned_potentials": {"cell_angstrom": [10.5, 10.5, 28.0], "elements": "O O Si Si O O O O O Si O O O Si Si Si O O Si O Si O O Si O Si O Si O O O O O O O Si Si O Si O Si Si Si O O O Si Si O Si O O O O Si O O Si O O O O O O Si O O O O O Si O Hf O O O O Hf Hf Hf O O O O O Hf O Hf O Hf O O O O Hf Hf O O Hf O O O Hf Hf Hf O O O O Hf O O Hf O O Hf Hf O O O O O O O O Hf O Hf O O O O Hf O O O Hf Hf O Hf O O Hf O Mg Mg Mg O Mg Y O Mg O O Mg O O O O Y O", "tags": "01011100010100111110101100111011011000000010000101000001101110110101001122121222111121212111222212121112122211222112112212211112111212212221121211111111111111111", "positions_angstrom": [[4.548, 9.423, 6.135], [9.765, 3.563, 9.23], [1.286, 8.733, 8.744], [0.523, 2.52, 9.591], [4.935, 1.606, 13.894], [4.196, 0.019, 9.658], [8.358, 1.677, 8.305], [8.595, 7.397, 7.599], [8.01, 4.345, 7.41], [4.435, 6.345, 10.16], [7.079, 8.586, 5.646], [10.433, 1.69, 10.811], [4.397, 6.359, 8.522], [4.321, 5.8, 7.026], [5.956, 5.701, 12.8], [4.684, 9.4, 10.724], [8.73, 8.652, 10.002], [8.336, 2.922, 12.029], [8.252, 7.214, 13.757], [0.946, 1.65, 8.287], [9.302, 7.316, 9.117], [2.76, 8.645, 8.057], [6.084, 1.592, 9.571], [0.816, 0.611, 13.821], [8.089, 6.135, 5.419], [7.242, 4.876, 6.066], [8.401, 0.277, 11.628], [4.446, 1.622, 9.531], [3.639, 9.761, 11.948], [6.336, 0.711, 5.163], [6.276, 9.39, 11.003], [3.328, 5.297, 10.609], [6.229, 2.314, 7.203], [5.496, 4.261, 13.399], [2.392, 3.711, 12.508], [0.662, 1.818, 6.677], [0.393, 9.435, 6.07], [3.767, 2.085, 8.137], [6.037, 2.273, 5.605], [2.039, 2.406, 6.101], [8.977, 3.139, 7.874], [6.831, 1.205, 8.203], [2.004, 9.247, 11.735], [0.237, 0.528, 5.77], [6.647, 10.227, 7.582], [4.456, 2.57, 5.464], [3.451, 2.866, 6.72], [7.907, 9.268, 11.269], [1.895, 8.942, 5.628], [2.86, 3.801, 11.028], [9.952, 2.892, 6.592], [6.951, 3.549, 5.094], [3.434, 4.455, 7.002], [9.718, 8.455, 5.476], [8.378, 7.651, 6.011], [3.988, 2.623, 10.7], [1.697, 3.512, 9.936], [3.227, 8.516, 6.483], [1.767, 7.916, 12.542], [9.768, 7.276, 14.275], [2.155, 1.305, 14.359], [3.613, 6.975, 6.155], [6.73, 1.825, 17.404], [5.698, 5.977, 11.199], [6.135, 9.835, 6.085], [8.844, 6.063, 9.954], [0.512, 7.299, 8.921], [8.093, 8.455, 12.672], [0.296, 9.447, 7.683], [5.799, 5.492, 6.46], [9.282, 1.608, 11.954], [1.556, 9.37, 10.186], [1.507, 0.122, 21.377], [5.341, 8.876, 20.898], [1.132, 8.343, 17.032], [0.138, 0.126, 22.85], [9.244, 7.195, 18.83], [9.344, 1.872, 22.477], [1.506, 7.122, 21.376], [9.344, 8.87, 22.48], [1.22, 7.127, 19.283], [6.242, 8.995, 17.082], [1.272, 3.628, 19.226], [8.513, 5.404, 17.268], [5.387, 7.125, 22.856], [4.856, 8.065, 15.61], [8.198, 0.122, 22.905], [2.27, 3.605, 17.242], [2.618, 1.872, 21.093], [5.246, 5.603, 18.836], [1.139, 1.9, 17.177], [3.296, 6.677, 15.725], [0.139, 7.125, 22.85], [8.198, 3.623, 22.904], [4.091, 8.871, 22.481], [6.755, 7.122, 21.382], [6.562, 0.012, 19.234], [0.091, 5.378, 20.892], [7.633, 0.052, 17.308], [7.866, 1.872, 21.093], [3.985, 7.162, 19.235], [9.275, 0.297, 18.464], [4.868, 5.004, 15.385], [1.506, 3.622, 21.376], [5.051, 8.931, 18.829], [8.198, 7.121, 22.906], [5.387, 0.124, 22.854], [7.867, 5.373, 21.092], [8.936, 8.855, 16.968], [10.444, 8.849, 18.573], [7.869, 8.872, 21.094], [5.387, 3.624, 22.856], [4.09, 5.372, 22.482], [6.414, 3.852, 15.825], [7.831, 0.457, 15.342], [4.091, 1.871, 22.482], [5.303, 1.77, 18.809], [6.596, 7.18, 19.148], [0.092, 8.877, 20.893], [5.34, 5.377, 20.898], [5.217, 6.619, 13.955], [0.138, 3.624, 22.848], [2.946, 3.623, 22.904], [4.064, 0.126, 19.003], [1.059, 5.366, 17.225], [10.493, 1.877, 18.811], [0.346, 9.87, 14.739], [6.756, 0.121, 21.382], [3.702, 2.283, 17.779], [9.221, 3.409, 18.603], [6.197, 3.756, 19.133], [2.946, 0.122, 22.904], [2.544, 6.97, 17.738], [0.091, 1.877, 20.891], [2.62, 8.873, 21.09], [1.22, 0.042, 19.208], [9.343, 5.372, 22.478], [6.755, 3.623, 21.382], [5.34, 1.878, 20.898], [10.157, 5.312, 18.672], [5.752, 6.308, 16.851], [2.945, 7.122, 22.903], [7.744, 7.209, 17.315], [2.618, 5.373, 21.091], [2.569, 0.507, 17.817], [3.31, 2.809, 13.861], [7.545, 3.666, 17.501], [4.182, 7.91, 10.412], [3.703, 0.196, 13.7], [6.797, 2.31, 14.299], [3.235, 3.888, 15.456], [8.991, 9.359, 15.003], [3.625, 5.036, 17.866], [9.994, 1.511, 13.428], [8.71, 4.499, 10.914], [7.395, 7.699, 15.084], [3.58, 9.097, 14.644], [1.257, 0.006, 12.381], [7.608, 5.887, 12.997], [1.448, 7.89, 14.674], [3.738, 8.671, 17.272]]}, "structure_after_r2SCAN": {"cell_angstrom": [10.5, 10.5, 28.0], "elements": "O O Si Si O O O O O Si O O O Si Si Si O O Si O Si O O Si O Si O Si O O O O O O O Si Si O Si O Si Si Si O O O Si Si O Si O O O O Si O O Si O O O O O O Si O O O O O Si O Hf O O O O Hf Hf Hf O O O O O Hf O Hf O Hf O O O O Hf Hf O O Hf O O O Hf Hf Hf O O O O Hf O O Hf O O Hf Hf O O O O O O O O Hf O Hf O O O O Hf O O O Hf Hf O Hf O O Hf O Mg Mg Mg O Mg Y O Mg O O Mg O O O O Y O", "tags": "01011100010100111110101100111011011000000010000101000001101110110101001122121222111121212111222212121112122211222112112212211112111212212221121211111111111111111", "positions_angstrom": [[4.548, 9.423, 6.135], [9.766, 3.574, 9.22], [1.286, 8.733, 8.744], [0.533, 2.56, 9.571], [5.029, 1.544, 13.777], [4.259, -0.018, 9.585], [8.358, 1.677, 8.305], [8.595, 7.397, 7.599], [8.01, 4.345, 7.41], [4.486, 6.321, 10.138], [7.079, 8.586, 5.646], [10.486, 1.723, 10.809], [4.397, 6.359, 8.522], [4.321, 5.8, 7.026], [6.038, 5.64, 12.65], [4.754, 9.392, 10.679], [8.773, 8.675, 9.957], [8.382, 2.892, 12.083], [8.36, 7.105, 13.613], [0.946, 1.65, 8.287], [9.313, 7.308, 9.108], [2.76, 8.645, 8.057], [6.088, 1.616, 9.571], [0.917, 0.581, 13.791], [8.089, 6.135, 5.419], [7.242, 4.876, 6.066], [8.494, 0.257, 11.661], [4.45, 1.598, 9.517], [3.698, 9.783, 11.874], [6.336, 0.711, 5.163], [6.344, 9.425, 10.975], [3.408, 5.272, 10.653], [6.229, 2.314, 7.203], [5.538, 4.215, 13.227], [2.362, 3.674, 12.475], [0.662, 1.818, 6.677], [0.393, 9.435, 6.07], [3.767, 2.085, 8.137], [6.037, 2.273, 5.605], [2.039, 2.406, 6.101], [8.977, 3.139, 7.874], [6.831, 1.205, 8.203], [2.07, 9.281, 11.667], [0.237, 0.528, 5.77], [6.647, 10.227, 7.582], [4.456, 2.57, 5.464], [3.451, 2.866, 6.72], [7.971, 9.275, 11.232], [1.895, 8.942, 5.628], [2.859, 3.784, 11.003], [9.952, 2.892, 6.592], [6.951, 3.549, 5.094], [3.434, 4.455, 7.002], [9.718, 8.455, 5.476], [8.378, 7.651, 6.011], [3.954, 2.562, 10.703], [1.719, 3.557, 9.879], [3.227, 8.516, 6.483], [1.838, 7.922, 12.42], [9.882, 7.152, 14.088], [2.27, 1.239, 14.345], [3.613, 6.975, 6.155], [6.819, 1.753, 17.167], [5.82, 5.919, 11.052], [6.135, 9.835, 6.085], [8.86, 6.067, 9.961], [0.512, 7.299, 8.921], [8.151, 8.39, 12.591], [0.296, 9.447, 7.683], [5.799, 5.492, 6.46], [9.364, 1.607, 11.968], [1.568, 9.429, 10.144], [1.604, 0.06, 21.177], [5.439, 8.814, 20.698], [1.247, 8.262, 16.846], [0.236, 0.064, 22.65], [9.357, 7.125, 18.638], [9.441, 1.81, 22.278], [1.603, 7.06, 21.176], [9.441, 8.809, 22.28], [1.322, 7.057, 19.089], [6.349, 8.921, 16.888], [1.369, 3.57, 19.027], [8.631, 5.329, 17.072], [5.484, 7.063, 22.656], [4.973, 7.982, 15.45], [8.296, 0.06, 22.706], [2.36, 3.541, 17.057], [2.716, 1.81, 20.894], [5.349, 5.536, 18.645], [1.224, 1.846, 16.982], [3.416, 6.578, 15.544], [0.236, 7.063, 22.651], [8.296, 3.561, 22.704], [4.188, 8.809, 22.281], [6.852, 7.06, 21.182], [6.667, -0.046, 19.03], [0.188, 5.316, 20.693], [7.731, -0.026, 17.12], [7.964, 1.811, 20.894], [4.093, 7.087, 19.06], [9.376, 0.239, 18.267], [4.957, 4.938, 15.209], [1.603, 3.56, 21.177], [5.154, 8.86, 18.64], [8.295, 7.06, 22.707], [5.484, 0.062, 22.655], [7.965, 5.311, 20.893], [9.041, 8.783, 16.786], [10.555, 8.786, 18.372], [7.966, 8.81, 20.894], [5.484, 3.562, 22.656], [4.188, 5.31, 22.282], [6.52, 3.81, 15.637], [7.923, 0.35, 15.149], [4.189, 1.809, 22.283], [5.412, 1.707, 18.604], [6.703, 7.113, 18.959], [0.189, 8.815, 20.694], [5.438, 5.315, 20.699], [5.341, 6.598, 13.771], [0.236, 3.562, 22.649], [3.043, 3.561, 22.704], [4.174, 0.059, 18.775], [1.16, 5.304, 17.028], [10.583, 1.814, 18.618], [0.446, 9.784, 14.622], [6.853, 0.059, 21.183], [3.796, 2.238, 17.62], [9.317, 3.344, 18.416], [6.301, 3.685, 18.93], [3.044, 0.06, 22.705], [2.657, 6.884, 17.57], [0.188, 1.815, 20.692], [2.717, 8.811, 20.89], [1.326, -0.018, 19.006], [9.44, 5.31, 22.279], [6.852, 3.561, 21.182], [5.437, 1.816, 20.698], [10.266, 5.246, 18.482], [5.853, 6.234, 16.677], [3.043, 7.06, 22.704], [7.86, 7.123, 17.142], [2.716, 5.311, 20.892], [2.668, 0.469, 17.613], [3.403, 2.734, 13.717], [7.648, 3.602, 17.31], [4.276, 7.885, 10.429], [3.796, 0.14, 13.654], [6.91, 2.207, 14.178], [3.355, 3.804, 15.3], [9.091, 9.272, 14.814], [3.724, 4.962, 17.697], [10.108, 1.511, 13.427], [8.654, 4.598, 11.082], [7.513, 7.555, 14.944], [3.68, 9.001, 14.501], [1.354, 0.046, 12.326], [7.718, 5.779, 12.815], [1.552, 7.779, 14.536], [3.847, 8.566, 17.093]]}, "run_times": ["melt and quench of 2 cells with the learned potential PET-MAD, 64 runs (161 atoms): 2,203 to 5,291 s each on 4 vCPUs (AMD EPYC, Intel Xeon).", "r²SCAN relaxation, 128 runs (161 atoms): 107 to 1,640 s each on 16 vCPUs (AMD EPYC, Intel Xeon).", "HSE06 single point, 4 runs (161 atoms): 355 to 599 s each on 16 vCPUs (AMD EPYC)."]}